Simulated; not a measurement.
{"formula": "SrF4", "space_group": "C2/m", "property": "effective masses", "method": {"name": "r²SCAN without spin–orbit coupling or phonons, as the bare bands' conductivity masses, averaged over each edge's carriers at 300 K", "program": "The DFT code and BoltzTraP2 26.3.1"}, "notes": ["A carrier's mass is the harmonic mean over directions.", "The distance to the next band is the least at one k-point, among the states within 0.1 eV of the edge.", "Values are capped at 50 mₑ. A heavier mass is only rough, and the interpolation's noise can make it far too light.", "Coordinates of k are in the reciprocal axes of the conventional cell.", "The remaining notes are on the crystal's structure and ground state.", "The gap of a halide in r²SCAN is typically 25 to 35% too narrow, by our tests."], "caution": "Some of these results are doubtful; see the notes after them.", "values": {"electron_mass_mₑ": 7.6, "electron_masses_by_direction_mₑ": {"at 5° from [10−1]": 2.7, "along b": "over 50", "at 12° from [101]": "over 50"}, "electron_density_of_states_mass_mₑ": 28, "effective_density_of_conduction_states_at_300_K_per_cm3": 3.7e+21, "conduction_bottom_at": "near k = (0.4, 0, −0.25)", "distance_to_the_next_conduction_band_eV": "over 5", "hole_mass_mₑ": 2.0, "hole_masses_by_direction_mₑ": {"at 7° from [10−1]": 0.7, "along b": 13, "at 10° from [101]": 32}, "hole_density_of_states_mass_mₑ": 8.9, "effective_density_of_valence_states_at_300_K_per_cm3": 6.7e+20, "valence_top_at": "zone-boundary point k = (0, 0, 0.5)", "distance_to_the_next_valence_band_eV": 0.11}, "structure": {"cell": {"a": 7.038, "b": 4.04, "c": 5.412, "beta": 116.79}, "sites": [["Sr", "2a", 0, 0, 0], ["F", "4i", 0.2731, 0, 0.8331], ["F", "4i", 0.4336, 0, 0.5798]], "relaxed_in": "r²SCAN", "starting_structure": "a calculated one from the Open Quantum Materials Database"}, "ground_state": {"method": "r²SCAN", "program": "dft", "energy_above_hull_meV_per_atom": 78, "magnetic_order": "none"}, "notes_on_the_results": {"notes": ["Electrons, whose edge lies at a point near k = (0.4, 0, −0.25): 2.71 mₑ at 5° from [10−1], 63 along b and 120 at 12° from [101], with a harmonic mean of 7.63. Their density-of-states mass, with all bands and valleys, is 28.1 mₑ. At the edge's own wavevector, the next band lies 6.61 eV higher. Among the states within 0.1 eV of the edge, that vertical distance falls to about 6.10 eV.", "The remaining notes are on the crystal's structure and ground state.", "The crystal's relaxation began in space group P-1 with 10 atoms in the primitive cell, and ended within 0.03 Å of the higher symmetry of space group C2/m."], "on_the_method": {"known_error": "We have no test on bands as narrow as its electrons', whose masses depend strongly on the functional, and whose real carriers often hop as small polarons, while in our tests the holes' masses of nine semiconductors were 13% off HSE06's."}}, "run_times": {"this_property": ["r²SCAN single point with band energies, 6 runs (5 atoms, 144 k-points): from 5 s (bands at 1 k-point) to 12 s (bands at 303 k-points) on 4 vCPUs (AMD EPYC), summing to 56 s.", "BoltzTraP2, band interpolation and Boltzmann transport (5 atoms, 4 bands, 763 irreducible k-points): 25 s on 4 vCPUs (AMD EPYC).", "Together these used 5.4 vCPU-minutes."]}}